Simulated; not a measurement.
{"formula": "C15H17NO2S", "space_group": "P-1", "property": "orbital make-up of the electronic states", "method": {"name": "r²SCAN+rVV10, with Löwdin's projections of the states", "program": "our DFT code", "known_error": "In our tests on 61 crystals, our DFT code and VASP agreed within 0.05 eV on a centre and 1 point on a share nine times in ten, but another choice of orbitals often changes a share by 10 to 60% of itself, and typically moves a centre by 0.1 eV, or by 0.3 for an early metal's d and 0.7 for a metal's p."}, "notes": ["Our DFT code projects the states on free atoms' orbitals, made orthogonal by Löwdin's method, and our own script averages over energy, so counts and shares are approximate.", "A shell's centre is the mean energy of the middle 80% of its filled states, over all its element's atoms, and its marks are the means around their 10% and 90% points. Its count includes its share of the bonds, so a formally empty shell has one too.", "Energies are from the valence-band top, and states are counted down to −12 eV. A shell may have gaps between its marks, so its centre is a mean and needn't be a level. Weight in a distant band can pull a mark far out, and the centre too.", "The shares of the highest filled and the lowest empty state are means over any states that are degenerate with them. Those within 0.3 eV can differ, since a flatter band nearby can outweigh that state.", "The rest of the states lies in shells that aren't named, such as most elements' outer s, or in no orbital, as between the atoms.", "The remaining notes are on the crystal's structure and ground state.", "In a crystal of molecules, the gap in r²SCAN+rVV10 was typically 35 to 45% narrower than by G₀W₀ in our tests."], "caution": "Some of these results are doubtful; see the notes after them.", "structure": {"cell": {"a": 8.505, "b": 9.031, "c": 10.134, "alpha": 70.32, "beta": 82.82, "gamma": 66.86}, "sites": [["C", "2i", 0.0387, 0.3505, 0.2918], ["C", "2i", 0.0871, 0.0065, 0.6827], ["C", "2i", 0.0839, 0.8427, 0.9381], ["C", "2i", 0.1125, 0.4929, 0.7065], ["C", "2i", 0.1638, 0.7403, 0.0662], ["C", "2i", 0.1768, 0.8913, 0.8193], ["C", "2i", 0.1784, 0.3642, 0.8321], ["C", "2i", 0.1901, 0.4703, 0.5809], ["C", "2i", 0.3149, 0.2154, 0.8336], ["C", "2i", 0.3274, 0.3224, 0.58], ["C", "2i", 0.341, 0.6781, 0.0804], ["C", "2i", 0.3551, 0.8292, 0.8341], ["C", "2i", 0.3885, 0.1959, 0.7067], ["C", "2i", 0.4237, 0.5635, 0.2196], ["C", "2i", 0.4357, 0.7224, 0.9621], ["H", "2i", -0.0156, 0.7104, 0.7764], ["H", "2i", 0.0544, 0.1096, 0.0704], ["H", "2i", 0.0511, 0.9556, 0.3043], ["H", "2i", 0.0721, 0.2581, 0.3959], ["H", "2i", 0.1509, 0.3816, 0.2496], ["H", "2i", 0.087, 0.7086, 0.1572], ["H", "2i", 0.1171, 0.121, 0.6438], ["H", "2i", 0.124, 0.946, 0.6005], ["H", "2i", 0.1214, 0.3806, 0.9308], ["H", "2i", 0.1417, 0.5697, 0.4826], ["H", "2i", 0.3648, 0.1175, 0.9318], ["H", "2i", 0.3867, 0.3049, 0.4826], ["H", "2i", 0.385, 0.4545, 0.2576], ["H", "2i", 0.3851, 0.6299, 0.2979], ["H", "2i", 0.426, 0.327, 0.0321], ["H", "2i", 0.4373, 0.4846, 0.7863], ["H", "2i", 0.4043, 0.906, 0.6201], ["O", "2i", 0.3474, 0.0631, 0.1655], ["O", "2i", 0.3615, 0.9756, 0.4251], ["N", "2i", 0.4586, 0.8712, 0.7159], ["S", "2i", 0.4467, -0.0024, 0.2915]], "relaxed_in": "r²SCAN+rVV10", "starting_structure": "a measured one from the Crystallography Open Database"}, "values": {"filled_shells": {"C 2p": {"electrons_per_atom": 2.9, "centre_eV": -4.48, "lower_mark_eV": -8.9, "upper_mark_eV": -0.9}, "H 1s": {"electrons_per_atom": 0.7, "centre_eV": -5.29, "lower_mark_eV": -10.1, "upper_mark_eV": -2.8}, "O 2p": {"electrons_per_atom": 4.8, "centre_eV": -3.75, "lower_mark_eV": -7.3, "upper_mark_eV": -2.2}, "N 2p": {"electrons_per_atom": 3.9, "centre_eV": -5.27, "lower_mark_eV": -10.0, "upper_mark_eV": -1.1}, "S 3p": {"electrons_per_atom": 1.5, "centre_eV": -7.53, "lower_mark_eV": -10.2, "upper_mark_eV": -4.3}}, "shares_within_0.3_eV_of_the_valence_band_top_percent": {"C 2p": 82, "N 2p": 10, "H 1s": 5, "O 2p": 1, "S 3p": 1, "the rest": 2}, "shares_within_0.3_eV_of_the_conduction_band_bottom_percent": {"C 2p": 79, "S 3p": 5, "H 1s": 4, "N 2p": 3, "O 2p": 3, "the rest": 7}, "shares_of_the_highest_filled_state_percent": {"C 2p": 78, "N 2p": 13, "H 1s": 5, "S 3p": 1, "the rest": 2}, "shares_of_the_lowest_empty_state_percent": {"C 2p": 79, "S 3p": 5, "H 1s": 4, "O 2p": 3, "N 2p": 2, "the rest": 7}}, "ground_state": {"method": "r²SCAN+rVV10", "program": "our DFT code", "energy_above_hull_meV_per_atom": 164, "magnetic_order": "none"}, "notes_on_the_results": {"notes": ["What a shell has below the lowest energy that is counted, as in the 2s bands of N, O and F, is left out, so its count can be short. That limit may run through a band here, so the marks and centres of H 1s, N 2p and S 3p may depend on it.", "The remaining notes are on the crystal's structure and ground state.", "Its volume ends 8% smaller and its cell's b ends 7% shorter than in the measured structure from which it began. The calculation leaves out thermal and zero-point expansion."]}, "run_times": {"this_property": ["Our DFT code, r²SCAN+rVV10 single point with density of states (72 atoms, 48 k-points, 294-point k-mesh for the density of states): 4.5 min on 16 vCPUs (Intel Xeon)."]}}